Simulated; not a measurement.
{"formula": "LaMn2Pt3", "space_group": "P6/mmm", "property": "relaxed structure and formation energy", "method": {"name": "r²SCAN", "program": "our DFT code", "known_error": "On magnetic metals in our tests, it missed measured formation enthalpies by 0.08 eV per atom and volumes by 2% on average. Its competing phases and elements may have used any of our builds. Put on one zero, their energies agreed within 0.13 meV per atom in nine of ten, but about one magnetic run in fifty ended in another state."}, "notes": ["A learned potential took the relaxation's first steps, and DFT finished it. No distortion of lower symmetry was looked for, except any that an order of spins or orbitals brings, so the crystal may be unstable against one.", "The values with spin–orbit coupling rest on a further run, with no atom moved and the spins started along c. All the others leave it out. In our tests on six compounds, our DFT code and VASP differed by 0.01 eV per atom on average in the coupling's effect on the formation energy.", "The hull is built from a list of measured and predicted phases of these elements, in the same method. Most of those were relaxed by a learned potential and then loosely by DFT, which in a few left the potential's cell as it was.", "In our tests the cohesive energies of 22 transition metals missed by 0.4 eV per atom on average, and a compound carries its elements' errors in proportion.", "The states at the Fermi level are averaged over about 0.1 eV.", "The formation energy is relative to double hcp La, antiferromagnetic δ-Mn (lower in r²SCAN than its usual form) and fcc Pt.", "Our list of phases has no other structure of this formula, so none was compared.", "r²SCAN can give a metal moments that are too large, or that the real one lacks, and can choose the wrong order.", "r²SCAN's large moments on Mn made several metals' volumes over 5% too large in our tests."], "values": {"formation_energy_eV_per_atom": -0.85, "energy_above_hull_meV_per_atom": 81, "cohesive_energy_eV_per_atom": 5.42, "band_gap_eV": 0.0, "states_at_fermi_level_per_eV_per_atom": 0.42, "unenhanced_sommerfeld_coefficient_mJ_per_K2_per_mol_of_atoms": 0.98, "density_g_per_cm3": 12.45, "volume_Å3_per_atom": 18.54, "magnetic_order": "ferromagnetic", "kind_of_order_is_decided_in_this_method": true, "net_moment_μB_per_formula_unit": 8.4, "formation_energy_with_spin_orbit_eV_per_atom": -0.835, "band_gap_with_spin_orbit_eV": 0.0, "states_at_fermi_level_with_spin_orbit_per_eV_per_atom": 0.39, "dimensions_of_bonding": 3, "is_polar": false, "nearest_neighbours_Å": {"Mn–Pt": 2.62, "La–Mn": 3.22}, "neighbours": {"La": "6 Mn at 3.22 Å, 12 Pt at 3.47 Å and 2 La at 4.14 Å", "Mn": "6 Pt at 2.62 Å, 3 Mn at 3.22 Å and 3 La at 3.22 Å", "Pt": "4 Mn at 2.62 Å, 4 Pt at 2.79 Å and 4 La at 3.47 Å [icosahedron]"}, "lowest_mixture_of_other_formulas": [{"formula": "MnPt", "space_group": "P4/mmm", "share_of_atoms": 0.667, "formation_energy_eV_per_atom": -0.76, "structure_is_from": "the Materials Project"}, {"formula": "LaPt", "space_group": "Cmcm", "share_of_atoms": 0.333, "formation_energy_eV_per_atom": -1.273, "structure_is_from": "the Materials Project"}], "energy_above_that_mixture_meV_per_atom": 81}, "structure": {"cell": {"a": 5.572, "c": 4.138}, "sites": [["La", "1a", 0, 0, 0], ["Mn", "2c", "1/3", "2/3", 0], ["Pt", "3g", 0.5, 0, 0.5]], "relaxed_in": "r²SCAN", "before_relaxation": {"source": "a calculated one from the Alexandria database", "space_group": "P6/mmm", "cell": {"a": 5.535, "c": 4.186}, "sites": [["La", "1a", 0, 0, 0], ["Mn", "2c", "1/3", "2/3", 0], ["Pt", "3g", 0.5, 0, 0.5]]}}, "run_times": {"relaxation_and_ground_state": ["The learned potential PET-OMat, first guess at the structure, which DFT may not use (6 atoms): 9 s on 4 vCPUs (AMD EPYC).", "Our DFT code, r²SCAN single point, 8 runs (spin-polarised): from 10 s (6 atoms, 150 k-points) to 32 s (12 atoms, 245 k-points, light settings) on 4 vCPUs (Intel Xeon), summing to 2.6 min.", "Our DFT code, r²SCAN single point, 7 runs (spin-polarised): from 7 s (12 atoms, 240 k-points, light settings) to 2.4 min (24 atoms, 432 k-points) on 16 vCPUs, summing to 5.5 min.", "Our DFT code, r²SCAN relaxation, 3 runs (spin-polarised): from 9 s (6 atoms, 441 k-points, 6 steps) to 1.7 min (24 atoms, 432 k-points, 4 steps) on 16 vCPUs, summing to 2.0 min.", "Our DFT code, r²SCAN single point with band energies (6 atoms, 12×12×12 k-mesh, bands at 171 k-points, spin-polarised): 21 s on 16 vCPUs (Intel Xeon).", "Our DFT code, r²SCAN single point with density of states (6 atoms, 189 k-points, 1,512-point k-mesh for the density of states, spin-polarised): 22 s on 4 vCPUs (Intel Xeon).", "Our DFT code, r²SCAN+SOC single point with density of states (6 atoms, 189 k-points, 1,512-point k-mesh for the density of states): 10 s on 16 vCPUs (AMD EPYC).", "Together these used 2.3 vCPU-hours."]}}